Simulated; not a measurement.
{"formula": "UFe2Si2", "space_group": "I4/mmm", "property": "relaxed structure and formation energy", "method": {"name": "r²SCAN", "program": "dft", "known_error": "On compounds of Pa to Cm in our tests, with or without rVV10, it missed over 50 measured formation enthalpies by 0.07 to 0.08 eV per atom and 147 volumes by 2.2% on average."}, "notes": ["A learned potential took the relaxation's first steps, and DFT finished it. No distortion of lower symmetry was looked for, except any that an order of spins or orbitals brings, so the crystal may be unstable against one.", "The values with spin–orbit coupling rest on a further run, with no atom moved and the spins started along c. All the others leave it out. With Pa to Cm we haven't tested the coupling's effect on the formation energy, which can differ much between functionals.", "The hull is built from a list of measured and predicted phases of these elements, in the same method. Most of those were relaxed by a learned potential and then loosely by DFT, which in a few left the potential's cell as it was.", "In our tests the cohesive energies of 22 transition metals missed by 0.4 eV per atom on average, and a compound carries its elements' errors in proportion.", "In our tests the cohesive energies of Th to Cm missed by up to 1 eV per atom.", "The states at the Fermi level are averaged over about 0.1 eV.", "Our list of phases has no other structure of this formula, so none was compared.", "r²SCAN puts the magnetic metals Cr, Fe and Co too low in energy beside many of their compounds, so one that has been made can seem unstable, most of all where that element is among its competing phases. In our tests, the formation energies of CoSb, Co₂P, Zr₂Co, HfCo₂, FeGe, FeSi and Cr₃Si lay about 0.1 to 0.2 eV per atom above measured ones, but those of Pt's alloys with Cr or Fe (CrPt₃, FePt, FePt₃ and Fe₃Pt) lay about as far below.", "A partly filled 5f shell has several states in r²SCAN, and a calculation can end in one that is up to 0.1 eV per atom above the lowest, with another gap and another ranking of the magnetic orders. In our tests, r²SCAN's volumes for metals with moments on uranium ran from 4% too small to 7% too large.", "The moments on uranium are the spins alone, without the orbital moment, which opposes the spin and is usually as large or larger. The real moments on uranium, and their order, may be quite different, and in many such metals they vanish.", "Uranium has no stable isotope, so this crystal is radioactive.", "DFT can miss strong correlation in the 5f bands of uranium, so the real states at the Fermi level may be quite different.", "r²SCAN can give a metal moments that are too large, or that the real one lacks, and can choose the wrong order."], "structure": {"cell": {"a": 3.963, "c": 9.95}, "sites": [["U", "2a", 0, 0, 0], ["Fe", "4d", 0, 0.5, 0.25], ["Si", "4e", 0, 0, 0.3818]], "relaxed_in": "r²SCAN", "before_relaxation": {"source": "a calculated one from the Materials Project", "left_out_as_compressed": true, "compared_with": "the relaxed cell, which is over 3% larger"}}, "values": {"formation_energy_eV_per_atom": -0.42, "energy_above_hull_meV_per_atom": 0, "cohesive_energy_eV_per_atom": 5.25, "band_gap_eV": 0.0, "states_at_fermi_level_per_eV_per_atom": 0.48, "unenhanced_sommerfeld_coefficient_mJ_per_K2_per_mol_of_atoms": 1.12, "density_g_per_cm3": 8.63, "volume_Å3_per_atom": 15.62, "magnetic_order": "ferrimagnetic", "kind_of_order_is_decided_in_this_method": true, "net_moment_μB_per_formula_unit": 2.17, "formation_energy_with_spin_orbit_eV_per_atom": -0.43, "band_gap_with_spin_orbit_eV": 0.0, "states_at_fermi_level_with_spin_orbit_per_eV_per_atom": 0.56, "dimensions_of_bonding": 3, "is_polar": false, "nearest_neighbours_Å": {"Si–Si": 2.35, "Fe–Si": 2.38, "U–Si": 3.04}, "neighbours": {"U": "8 Si at 3.04 Å and 8 Fe at 3.18 Å", "Fe": "4 Si at 2.38 Å, 4 Fe at 2.80 Å and 4 U at 3.18 Å", "Si": "1 Si at 2.35 Å, 4 Fe at 2.38 Å and 4 U at 3.04 Å"}, "shortest_distances_of_other_pairs_Å": {"U–U": 3.96}, "lowest_mixture_of_other_formulas": [{"formula": "UFe5Si3", "space_group": "P4/mmm", "share_of_atoms": 0.45, "formation_energy_eV_per_atom": -0.311, "structure_is_from": "the Materials Project"}, {"formula": "UFeSi2", "space_group": "Cmcm", "share_of_atoms": 0.4, "formation_energy_eV_per_atom": -0.457, "structure_is_from": "our own calculations"}, {"formula": "UFeSi", "space_group": "Pnma", "share_of_atoms": 0.15, "formation_energy_eV_per_atom": -0.361, "structure_is_from": "the Materials Project"}], "energy_above_that_mixture_meV_per_atom": -43}, "measured": ["Measurements find no magnetic order (a Pauli paramagnet; quoted by Szlawska et al., Scientific Reports, 2023).", "Measured: Sommerfeld coefficient 3.5 mJ/(K²·mol of atoms) (ThCr2Si2 type).", "Measured: band gap 0 eV (ThCr2Si2 type, a metal, no gap)."], "notes_on_the_results": {"notes": ["The formation energy is relative to α-U, ferromagnetic bcc Fe and diamond Si."]}, "run_times": {"relaxation_and_ground_state": ["r²SCAN single point, 25 runs: from 9 s (5 atoms, 128 k-points, spin-polarised) to 2.3 min (5 atoms, 1,200 k-points, spin-polarised) on 4 vCPUs (AMD EPYC), summing to 20 min.", "r²SCAN single point, 6 runs (spin-polarised): from 17 s (10 atoms, 300 k-points, light settings) to 68 s (10 atoms, 576 k-points) on 16 vCPUs (AMD EPYC), summing to 3.6 min.", "r²SCAN relaxation, 7 runs (5 atoms, 512 k-points, spin-polarised): from 29 s (2 steps) to 4.1 min (6 steps) on 4 vCPUs (AMD EPYC), summing to 11 min.", "r²SCAN relaxation, 2 runs (10 atoms, 256 k-points, spin-polarised): 71 s (5 steps) and 3.8 min (10 steps) on 16 vCPUs (AMD EPYC).", "r²SCAN single point with band energies (5 atoms, 1,125 k-points, bands at 284 k-points, spin-polarised): 19 s on 16 vCPUs (AMD EPYC).", "r²SCAN single point with density of states (5 atoms, 243 k-points, 1,944-point k-mesh for the density of states, spin-polarised): 23 s on 4 vCPUs (AMD EPYC).", "r²SCAN+SOC single point with density of states (5 atoms, 243 k-points, 1,944-point k-mesh for the density of states): 31 s on 16 vCPUs (AMD EPYC).", "Together these used 4.6 vCPU-hours."]}}